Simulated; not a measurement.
{"formula": "Sr3GeO5", "space_group": "P4/ncc", "property": "point defect", "of": {"defect": "Li on Sr's site", "site": ["Sr", "8f", 0.0559, 0.9441, 0.25]}, "method": {"name": "HSE06 supercell at one k-point, with the atoms held where r²SCAN left them after a search in PBEsol, and corrected for its size", "program": "VASP 6.6.1, with our DFT code for the band gap and the permittivities, and pydefect 0.10.1 for the correction", "known_error": "Only two deep acceptors' levels were checked, which were 0.06 and 0.13 eV deeper than measured; it binds localised holes less deeply than our study in r²SCAN, by up to 2 eV in the widest gaps."}, "notes": ["Only the nearest neighbours are listed, so longer bonds may be left out.", "The remaining notes are on the crystal's structure and ground state.", "The gap in r²SCAN is typically 20 to 30% too narrow, by our tests."], "caution": "Some of these results are doubtful; see the notes after them.", "values": {"host_band_gap_eV": 4.62, "stable_charges": [0, -1], "further_charges_may_be_stable": true, "transition_levels": [{"charges": "0/-1", "above_valence_band_eV": 0.85, "below_conduction_band_eV": 3.78}]}, "structure": {"origin_choice": 2, "cell": {"a": 7.073, "c": 11.117}, "sites": [["Sr", "4c", 0.25, 0.25, -0.0114], ["Sr", "8f", 0.0559, 0.9441, 0.25], ["Ge", "4b", 0.75, 0.25, 0], ["O", "4c", 0.25, 0.25, 0.2079], ["O", "16g", 0.163, 0.5755, 0.4023]], "relaxed_in": "r²SCAN", "starting_structure": "a calculated one from the Materials Project"}, "ground_state": {"method": "r²SCAN", "program": "our DFT code", "energy_above_hull_meV_per_atom": 6, "magnetic_order": "none"}, "notes_on_the_results": {"notes": ["Charges from +1 to −1 were calculated, in a supercell of 72 atoms whose images lie 10.0 Å apart. There, at one mean-value k-point, away from Γ, VASP relaxed ten defect structures with PBEsol, and then, with r²SCAN, the best at each charge that the defect held. A relaxation stops, often at its first step in the second functional, once it is predicted to gain under 4 meV more in the first or 8 meV in the second, and that gain is counted. One that runs out of steps may have up to 50 meV left. The size correction (after Kumagai and Oba) uses a static permittivity of 11.0 to 14.0 by axis. Of two sites it is on the one that is lowest at a charge of −1, by 0.43 eV in PBEsol. Its other charges were started only there, and on another site its levels may differ.", "VASP then ran HSE06 on two of the defect's structures and on the perfect cell, with the atoms held. Those are the states that were stable in r²SCAN or might become so, and the hybrid hasn't tested any other charge. The valence-band top is the perfect cell's highest level, moved by r²SCAN's step from its k-point to the true top, and the gap of 4.6 eV is HSE06's by our DFT code.", "As the Fermi level rises through the gap, the defect's charge goes from 0 to −1. (0/−1) lies 0.85 eV above the valence-band top and 3.78 eV below the conduction-band bottom. No positive state was found to be stable in the gap (but no starting structure put a second hole into the first one's distortion).", "Counting from the valence-band top, the study from r²SCAN's energies, in the same gap, has (0/−1) at 1.32 eV. That study's energy at a charge of 0 isn't plain r²SCAN's, whose self-interaction tends to spread a carrier. The trapped hole's energy is taken from its orbital, as calculated in the same structure without that carrier.", "At a charge of −1, it has 3 O at 1.93 to 2.10 Å, where Sr had 6 O at 2.47 to 2.62 Å (of which 3 O are now 3.22 to 3.38 Å away), and lies 0.8 Å off the site. At a charge of 0, with one unpaired electron and 91% of the atoms' spin on one O, it has 3 O at 1.93 to 2.08 Å, where Sr had 6 O at 2.47 to 2.62 Å (of which 3 O are now 3.16 to 3.40 Å away), and lies 0.9 Å off the site.", "With self-interaction taken out, the study in r²SCAN traps a hole 1.32 eV from the valence-band top, at a charge of 0. Methods can differ by half an eV or more on such a carrier, even on one structure.", "HSE06 often makes so wide a gap too narrow, by a few tenths of an eV or, in the widest, by over 2 eV, so levels may lie further from one edge or both than is given, and one just inside the true gap may be missed.", "The remaining notes are on the crystal's structure and ground state.", "The crystal's relaxation moved far from the starting structure."]}, "run_times": {"this_property": ["Our DFT code, r²SCAN single point (36 atoms, 16 k-points): 11 s on 4 vCPUs (AMD EPYC).", "Our DFT code, HSE06 single point with band energies (36 atoms, 18 k-points, bands at 1 k-point): 2.1 min on 16 vCPUs (AMD EPYC).", "Our DFT code, r²SCAN single point with band energies (36 atoms, 32 k-points, bands at 4 k-points): 17 s on 4 vCPUs (AMD EPYC).", "Our DFT code, r²SCAN DFPT Γ-point phonons, permittivity and Born charges with their ground state (36 atoms, 16 k-points, further k-points of its own for the field's response): 82 s on 16 vCPUs (AMD EPYC).", "pydefect, finite-size charge corrections, 25 runs: 2 to 4 s each on 4 vCPUs, summing to 64 s.", "Its runs, timed or not, include those on the perfect crystal, and the semilocal search for the defect's structures."]}}